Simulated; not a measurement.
{"material": "amorphous Hf₂Si₂O₅N₂", "defect": "Y in place of Hf", "method": "These results are calculated by density functional theory, in the hybrid HSE06 unless a key names another functional. The film is modelled by 6 periodic cells, with no surface, which were chosen from 12 for a low energy, a wide gap and few dangling bonds. First the learned potential PET-MAD-S 1.6 quenched them from the melt at about 70 K/ps, with springs to keep hot anions from pairing. r²SCAN then aged each by keeping whichever of over 100 local disturbances lowered it, and r²SCAN+rVV10 relaxed it to zero stress. Plain r²SCAN then relaxed its atoms once more. Each site is a random Hf atom of a cell. The film only relaxes about the defect, and isn't melted or annealed with it, so an impurity that was there during growth may be bonded otherwise. Our plane-wave PAW DFT code relaxed each charge at fixed volume and spin, first in r²SCAN (500 eV) from distorted starts and from the neighbouring charges' structures, and then in HSE06 (450 eV) from the best of those, at Γ. Spin–orbit coupling and zero-point motion are left out. Charged cells have Kumagai and Oba's correction, and vertical levels that of Gake et al., both in our own code, with the film's dielectric constants from perturbation theory in r²SCAN, at Γ in one to three of its cells.", "known_error": "In our tests, mostly on vacancies, H and main-group guests in oxides and nitrides, a site's thermodynamic level in HSE06 moved by 0.05 eV in VASP at the same structures (root mean square), by 0.2 in a cell four times as large, and by 0.2 with 60% more starts, which moved a mean of six sites by 0.1. Most hardly moved, and a few by 1 eV or more. Those starts moved HSE06's vertical levels by 0.4 eV, and formation energies in both HSE06 and r²SCAN by 0.2, apart from two sites in Si₃N₄. Where we compared them, HSE06's gaps of such cells lay from about 1.5 eV under measured ones (SiO₂ and AlN) to about 1 over (Nb₂O₅), so whether a level near an edge is in a real film's gap isn't settled.", "check_against_measurements": "We found no measured level of an identified defect in an amorphous nitride. In HSE06, eleven vertical levels in amorphous oxides were 0.9 eV from measured absorption, photoemission and detrapping energies (root mean square), which misses our bar of 0.6, though an absorption also has the attraction that these leave out. The error in a change was 1.2 eV, against 2.1 for predicting none. HSE06's thermodynamic levels in two silicate glasses failed against redox potentials in melts: under 80% of pairs were in order, and changes were worse than predicting none. A melt compensates each charge and these cells don't, and the errors follow the defect's charge, by about 1 eV for each unit.", "definitions": "A level is the Fermi level at which two relaxed charges are equal in energy, whatever barrier lies between them. A vertical level keeps the atoms of its first charge, and has no attraction between electron and hole. Each method's edges are its own highest filled and lowest empty levels of the same cell with nothing added. They can be tail states, and they and the film's own traps can lie on the miscoordinated atoms that a fast quench leaves. U is the level at which a charge gains an electron less that at which it loses one. It is given only at sites where every carrier is on or beside the defect, and the spin on the Y changes in both steps with no bond between anions made or broken, so its mean needn't be the difference of the mean levels. A carrier counts as spread if under about half of it lies in a sphere of 15 atoms' volume. So small a cell can't hold a shallow, hydrogen-like state. A state with no unpaired electron is spin-restricted. Each method has its own state of each charge, which is the lowest that it found, except that one with a spread carrier has to be 0.7 eV lower to count, and one with a carrier trapped elsewhere 0.5 eV. Charges that weren't tried can be lower, as the film itself can trap further carriers. A bond is any contact within 0.45 Å of the covalent radii's sum that no third atom bridges at over 80°. Formation energies have the Fermi level at the method's own valence edge, and exchange atoms with hcp Y and hcp Hf. They leave out what the glass itself gained, where undoing the defect shows a gain. If the Y held all the change, its formal valence would be the charge plus 4. An atom's spin or share is that in its Voronoi cell.", "charges_tried": ["0", "−1"], "site": "5 of 6", "place_angstrom": [1.81, 0.58, 9.73], "bonds_of_the_Hf_that_was_there_in_r2scan": "O at 1.98, O at 2.18, N at 2.20, O at 2.22, O at 2.23, N at 2.32, O at 2.35 Å", "the_host_cells_atoms_by_number_of_bonds_in_r2scan": {"Hf": {"4": 2, "5": 2, "6": 10, "7": 6}, "N": {"3": 11, "4": 8, "5": 1}, "O": {"2": 23, "3": 24, "4": 3}, "Si": {"4": 20}}, "structure_before_relaxing_made_from_the_r2scan_host": {"lattice_angstrom": [[10.618, -0.481, -0.106], [-0.513, 11.614, -0.284], [-0.089, -0.256, 11.61]], "positions_angstrom": {"Hf1": [6.09, 10.87, 4.7], "Hf2": [5.88, 0.7, 11.68], "Hf3": [9.76, 3.67, 6.21], "Hf4": [1.76, 4.45, 9.17], "Hf5": [2.47, 8.96, 8.69], "Hf6": [9.91, 1.91, 2.24], "Hf7": [1.46, 0.13, 4.27], "Hf8": [2.86, 9.08, 4.97], "Hf9": [1.27, 7.53, 0.09], "Hf10": [4.61, 1.4, 3.72], "Hf11": [6.99, 8.47, 8.68], "Hf12": [1.08, 6.0, 3.4], "Hf13": [9.9, 6.25, 8.95], "Hf14": [5.32, -0.4, 8.41], "Hf15": [8.43, -0.03, 9.3], "Hf16": [5.89, 6.72, 4.88], "Hf17": [1.42, 6.44, 6.51], "Hf18": [10.07, 9.62, 10.82], "Hf19": [10.38, 9.17, 7.0], "N20": [6.14, 7.63, 6.65], "N21": [10.36, 0.13, 10.39], "N22": [6.43, 0.44, 9.86], "N23": [4.68, 5.22, 5.79], "N24": [2.71, 1.22, 2.49], "N25": [1.7, 9.86, 3.48], "N26": [3.56, 3.17, 3.98], "N27": [1.33, 4.07, 2.5], "N28": [8.08, 9.82, 10.1], "N29": [0.23, 5.09, 7.69], "N30": [3.77, 3.9, 9.77], "N31": [4.62, 10.05, 6.0], "N32": [8.84, 2.13, 9.4], "N33": [4.44, 7.88, 3.98], "N34": [3.41, 7.6, 6.94], "N35": [6.13, 10.68, 0.53], "N36": [3.26, 1.52, 11.28], "N37": [-0.24, 3.24, 0.46], "N38": [10.15, 5.33, 4.83], "N39": [0.63, 1.97, 3.83], "O40": [10.26, 7.29, 3.1], "O41": [2.8, 5.41, 7.72], "O42": [8.35, 2.83, 2.98], "O43": [2.47, 7.1, 2.05], "O44": [5.02, 6.34, 1.87], "O45": [7.47, 2.22, 0.49], "O46": [5.77, 5.27, 11.04], "O47": [8.82, 7.84, 8.15], "O48": [6.4, 3.51, 9.19], "O49": [4.63, 1.17, 7.47], "O50": [4.69, 9.06, 8.51], "O51": [9.15, 0.14, 1.98], "O52": [9.87, 9.94, 2.9], "O53": [4.3, 8.8, 1.39], "O54": [5.83, 2.0, 2.27], "O55": [2.04, 4.97, 5.07], "O56": [7.78, 6.66, 4.2], "O57": [4.47, 3.91, 0.88], "O58": [8.12, 3.71, 7.21], "O59": [2.02, 1.0, 7.81], "O60": [5.23, 5.86, 8.55], "O61": [1.74, 7.43, 4.76], "O62": [2.45, 8.1, 10.43], "O63": [8.56, 4.93, 9.47], "O64": [5.99, 1.1, 5.02], "O65": [6.79, 4.5, 1.77], "O66": [2.13, 4.4, -0.09], "O67": [7.2, 9.95, 3.24], "O68": [10.13, 1.73, 6.39], "O69": [0.36, 5.96, 1.21], "O70": [8.37, 9.26, 0.91], "O71": [1.72, 9.71, 6.63], "O72": [3.01, 10.9, 9.09], "O73": [3.08, 0.7, 5.34], "O74": [7.27, -1.31, 8.09], "O75": [9.26, 10.97, 7.5], "O76": [0.87, 5.91, 10.16], "O77": [10.39, 10.8, 5.43], "O78": [0.55, 10.12, 9.12], "O79": [3.05, 3.07, 6.58], "O80": [-0.44, 8.03, 10.62], "O81": [4.67, 10.92, 3.02], "O82": [0.99, 2.65, 9.65], "O83": [9.69, 7.99, 5.55], "O84": [0.76, 7.8, 7.92], "O85": [1.76, -0.21, 0.22], "O86": [0.51, 9.14, 1.12], "O87": [6.41, 8.04, 10.59], "O88": [8.33, -0.1, 5.69], "O89": [3.76, 11.34, 0.65], "Si90": [7.13, 2.93, 1.91], "Si91": [9.35, 6.81, 4.5], "Si92": [3.2, 1.47, 6.83], "Si93": [5.55, 5.13, 0.95], "Si94": [10.17, 1.83, 10.39], "Si95": [4.04, 7.54, 2.38], "Si96": [8.38, 10.25, 2.23], "Si97": [0.35, 9.21, 2.73], "Si98": [4.81, 8.63, 6.88], "Si99": [9.75, 0.18, 6.35], "Si100": [8.0, 3.52, 8.86], "Si101": [7.07, 9.29, 11.37], "Si102": [0.84, 4.42, 0.93], "Si103": [4.27, 6.06, 7.24], "Si104": [4.78, 10.32, 1.49], "Si105": [3.4, 3.22, 11.27], "Si106": [2.08, 2.71, 3.21], "Si107": [3.43, 4.12, 5.36], "Si108": [5.3, 4.61, 9.61], "Si109": [2.92, 0.67, 0.92], "Y110": [1.81, 0.58, 9.73]}}, "gap_in_hse06_ev": 4.62, "gap_in_r2scan_ev": 3.65, "levels": [{"charges": "0/−1", "above_valence_edge_in_hse06_ev": 0.97, "below_conduction_edge_in_hse06_ev": 3.65, "above_valence_edge_in_r2scan_ev": 0.44, "notes_on_hse06": ["Here the spin changes on the atoms beside the Y, and hardly on the Y itself."]}], "vertical_levels": [{"from_charge": "0", "to_charge": "−1", "above_valence_edge_in_hse06_ev": 2.19, "below_conduction_edge_in_hse06_ev": 2.43}], "states_in_hse06": [{"charge": "0", "unpaired_electrons": 1, "carriers": "on or beside the defect", "lowest_of_the_charges_tried_at_fermi_levels": "below 0.97 eV", "formation_energy_in_r2scan_ev": 1.09, "bonds_of_the_added_Y": "O at 2.08, O at 2.24, O at 2.36, O at 2.37, N at 2.41, O at 2.46, N at 2.51 Å", "atoms_with_most_spin": [{"atom": "N21", "spin": 0.79, "from_the_added_atom_angstrom": 2.4, "bonds": "Si at 1.74, Hf at 2.21, Y at 2.41, Hf at 2.43 Å"}], "other_minima": [{"uncorrected_energy_over_this_in_hse06_ev": 0.09, "unpaired_electrons": 1, "carriers": "some trapped elsewhere in the film"}], "unpaired_electrons_tried_in_either_method": [1], "starts": {"HSE06": 3, "r²SCAN": 8}, "largest_force_ev_per_angstrom": 0.041, "relaxed_positions_of_atoms_that_moved_over_0.15_angstrom": {"N21": [10.24, 0.23, 10.4], "N36": [3.42, 1.54, 11.41], "O57": [4.42, 4.07, 0.94], "O59": [1.98, 1.05, 7.62], "O67": [7.25, 10.09, 3.27], "O82": [0.85, 2.77, 9.59], "O85": [1.62, -0.09, 0.28], "O88": [8.26, -0.08, 5.87], "Si94": [10.08, 1.96, 10.33]}}, {"charge": "−1", "unpaired_electrons": 0, "lowest_of_the_charges_tried_at_fermi_levels": "above 0.97 eV", "formation_energy_in_r2scan_ev": 1.53, "correction_included_in_hse06_ev": 0.21, "bonds_of_the_added_Y": "O at 2.09, O at 2.27, O at 2.31, O at 2.35, N at 2.44, O at 2.45, N at 2.56 Å", "unpaired_electrons_tried_in_either_method": [0], "starts": {"HSE06": 1, "r²SCAN": 7}, "largest_force_ev_per_angstrom": 0.023, "relaxed_positions_of_atoms_that_moved_over_0.15_angstrom": {"N21": [10.21, 0.15, 10.49], "N36": [3.47, 1.56, 11.4], "O44": [5.14, 6.42, 1.92], "O57": [4.43, 4.08, 0.94], "O59": [1.99, 1.08, 7.62], "O79": [3.2, 3.09, 6.52]}}]}